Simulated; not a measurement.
{"formula": "K2Na3AuO4", "space_group": "C2/m", "property": "elastic stiffness", "method": {"name": "r²SCAN, from the stresses under strains of about 1% with the atoms relaxed, at 0 K", "program": "dft", "known_error": "In our tests of r²SCAN on semiconductors and insulators without moments, the bulk modulus was typically 6% from the measured one (167 crystals), and the shear modulus 4%, mostly too high (57)."}, "notes": ["The constants are the independent ones, in Voigt's notation, with x along a and y in the plane of a and b.", "The first three moduli are a polycrystal's, as Hill's means of Reuss's and Voigt's bounds, and they give the sound speeds and the Debye temperature. The hydrostatic bulk modulus is a single crystal's, in the limit of zero pressure. The minimum conductivity is Cahill's estimate of what vibrations alone would carry in the same solid fully disordered, at high temperature, and isn't the crystal's.", "An elastically stable crystal can still have unstable vibrations.", "The values leave out spin–orbit coupling.", "The remaining notes are on the crystal's structure and ground state.", "In our tests on compounds of Rh, Ir, Pd, Pt or Au with oxygen or a halogen, the gap in r²SCAN was typically 30 to 50% narrower than HSE06's, which may itself be too wide."], "caution": "Some of these results are doubtful; see the notes after them.", "values": {"bulk_modulus_GPa": 48.9, "shear_modulus_GPa": 16.0, "young_modulus_GPa": 43.3, "poisson_ratio": 0.35, "elastically_stable": true, "elastic_constants_GPa": {"C11": 65.2, "C12": 28.8, "C13": 42.3, "C22": 88.2, "C23": 35.2, "C33": 79.6, "C44": 16.2, "C55": 35.7, "C66": 6.4, "C15": -12.3, "C25": -2.4, "C35": 15.2, "C46": 2.6}, "density_g_per_cm3": 4.1, "hydrostatic_bulk_modulus_GPa": 48.3, "bulk_modulus_bounds_GPa": [48.3, 49.5], "shear_modulus_bounds_GPa": [11.9, 20.1], "universal_anisotropy_index": 3.5, "bulk_over_shear_modulus": 3.06, "young_moduli_along_x_y_z_GPa": [29.8, 69.4, 33.3], "linear_compressibilities_along_x_y_z_per_TPa": [10.7, 6.53, 3.5], "longitudinal_sound_speed_km_per_s": 4.14, "transverse_sound_speed_km_per_s": 1.98, "mean_sound_speed_km_per_s": 2.22, "debye_temperature_K": 260, "minimum_lattice_thermal_conductivity_W_per_m_K": 0.69}, "structure": {"cell": {"a": 5.753, "b": 10.55, "c": 5.901, "beta": 112.65}, "sites": [["K", "4g", 0, 0.3163, 0], ["Na", "2a", 0, 0, 0], ["Na", "4h", 0, 0.1971, 0.5], ["Au", "2d", 0, 0.5, 0.5], ["O", "8j", 0.2438, 0.3651, 0.707]], "relaxed_in": "r²SCAN", "starting_structure": "a calculated one, made by putting other elements into a structure from the Materials Project or the Crystallography Open Database and relaxing it with the learned potential PET-OMat"}, "ground_state": {"method": "r²SCAN", "program": "dft", "energy_above_hull_meV_per_atom": 4, "magnetic_order": "none"}, "notes_on_the_results": {"notes": ["The crystal is so anisotropic that its polycrystal's shear modulus, and what follows from that, is only a rough guide."]}, "run_times": {"this_property": ["r²SCAN relaxation in a fixed cell for the elastic constants, 9 runs (10 atoms, 5×5×5 k-mesh): from 5 s (1 step) to 20 s (5 steps) on 16 vCPUs (Intel Xeon), summing to 1.9 min."]}}